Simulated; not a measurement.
{"formula": "CdSe", "space_group": "P6_3mc", "property": "the elastic constants, and the bulk, shear and Young's moduli", "method": {"name": "small strains, starting from the crystal as relaxed in LAK", "program": "VASP 6.6.1", "run_in": "LAK", "as_run": ["VASP strained the relaxed crystal, in LAK."], "in_general": "The cell is strained slightly along each independent direction, its atoms are relaxed, and the elastic constants are read from the stresses, in the ground state's own method and magnetic order. The moduli are Hill's means for a dense polycrystal at 0 K. They say how a perfect crystal gives at first, and nothing of when it yields or breaks. Our DFT code, VASP or ABINIT gives the forces and stresses, and our own scripts fit the constants to them. Outside our DFT code they also relax the atoms, and they correct VASP's stress for its cutoff."}, "notes": ["VASP strained the relaxed crystal, in LAK."], "caution": "Some of these results are doubtful; see the notes after them.", "structure": {"cell": {"a": 4.408, "c": 7.203}, "sites": [["Cd", "2b", "1/3", "2/3", 0], ["Se", "2b", "1/3", "2/3", 0.3752]], "relaxed_in": "LAK", "starting_structure": "a measured one from the Crystallography Open Database"}, "values": {"bulk_modulus_in_GPa": null, "shear_modulus_in_GPa": null, "Young's_modulus_in_GPa": null}, "notes_on_the_results": {"notes": ["Stiffness: no reliable result. Two cells with opposite strains lie on average 0.11 meV per atom lower than they would if their stress were linear in the strain, so the stresses give no reliable elastic constants. That happens where the atoms are about to shift off their places, and any strain of that kind tips them.", "A linear fit to the stresses all the same gives, in GPa, C₁₁ = 66.8, C₁₂ = 40.7, C₁₃ = 35.8, C₃₃ = 72.1, C₄₄ = 14.0 (atoms relaxed under strains of about 1%, x along a and y in the plane of a and b). Hill's mean of those gives a bulk modulus of 47.8 GPa and a shear modulus of 14.3 GPa. These numbers may be far off, and don't count as results."]}, "run_times": {"this_calculation": ["The learned potential PET-OMat, finite-difference Hessian to precondition DFT's relaxation, 5 runs (4 atoms): 6 to 10 s each on 4 vCPUs (AMD EPYC), summing to 44 s.", "VASP, LAK relaxation in a fixed cell for the elastic constants, 3 runs (4 atoms, 196 k-points): from 70 s (2 steps) to 1.7 min (3 steps) on 4 vCPUs (AMD EPYC), summing to 4.5 min.", "VASP, LAK relaxation in a fixed cell for the elastic constants, 2 runs (4 atoms, 196 k-points): 2.1 min (3 steps) and 4.3 min (7 steps) on 16 vCPUs (AMD EPYC).", "Together these used 2.0 vCPU-hours."]}}